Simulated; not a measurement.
{"formula": "InSiO3", "space_group": "P-31m", "property": "point defect", "of": {"defect": "C on O's site"}, "method": {"name": "r²SCAN supercell at one k-point, searched from several starting structures in PBEsol, relaxed in VASP, given its energies by single points in our DFT code, corrected for its size, and set against HSE06's band edges", "program": "VASP 6.6.1 for the supercells' structures, with our DFT code for their energies, our DFT code for the band edges and the permittivity, and pydefect 0.10.1 for the correction", "known_error": "Twenty-four acceptors' levels were 0.26 eV from measured ones on average, and mostly too deep; formation energies were 0.5 eV off for Schottky and Frenkel pairs, nearly all in halides, and a like calculation of neutral oxygen vacancies was 0.8 eV off. All those tests but the oxygen vacancies' had VASP's energies for the supercells, and not our DFT code's. The cells weren't relaxed again in our DFT code, which would usually change the energies only slightly. A capture's relaxation and emission peak are more sensitive to that."}, "notes": ["The remaining notes are on the crystal's structure and ground state.", "The gap in r²SCAN is typically 20 to 30% too narrow, by our tests."], "caution": "Some of these results are doubtful; see the notes after them.", "structure": {"cell": {"a": 4.75, "c": 6.827}, "sites": [["In", "2e", 0, 0, 0.3007], ["Si", "2c", "1/3", "2/3", 0], ["O", "6k", 0.379, 0, 0.1437]], "relaxed_in": "r²SCAN", "starting_structure": "a calculated one from the Alexandria database"}, "values": {"host_band_gap_eV": 4.35, "stable_charges": [4, 2, 0, -1, -2], "transition_levels": [{"charges": "+4/+2", "above_valence_band_eV": 1.52, "below_conduction_band_eV": 2.83}, {"charges": "+2/0", "above_valence_band_eV": 2.02, "below_conduction_band_eV": 2.33}, {"charges": "0/-1", "above_valence_band_eV": 2.1, "below_conduction_band_eV": 2.25}, {"charges": "-1/-2", "above_valence_band_eV": 3.28, "below_conduction_band_eV": 1.07}], "formation_energy_with_fermi_level_at_valence_band_top_eV": {"+4": null, "+3": 0.5, "+2": 1.58, "+1": 4.35, "0": 5.62, "-1": 7.72, "-2": 10.99}, "formation_energy_with_fermi_level_in_mid_gap_eV": 5.54, "growth_for_these_energies": {"favours_the_defect": "most", "chemical_potentials_from_elements_at_0_K_eV": {"C": 0.0, "O": -3.16}, "in_equilibrium_with": ["the phases into which the crystal would decompose, in its place", "elemental C", "elemental In", "solid SiO₂ from the Materials Project", "solid In₂Si₂O₇ from the Materials Project"]}, "unpaired_electrons": {"+4": null, "+2": 0, "0": 0, "-1": 1, "-2": 0}}, "ground_state": {"method": "r²SCAN", "program": "our DFT code", "energy_above_hull_meV_per_atom": 74, "magnetic_order": "none"}, "notes_on_the_results": {"notes": ["Charges from +4 to −2 were calculated, in a supercell of 80 atoms whose images lie 10.7 Å apart. There, at one mean-value k-point, away from Γ, VASP relaxed 23 defect structures with PBEsol, and then, with r²SCAN, the best at each charge that the defect held. A relaxation stops, often at its first step in the second functional, once it is predicted to gain under 4 meV more in the first or 8 meV in the second, and that gain is counted. One that runs out of steps may have up to 50 meV left. The size correction (after Kumagai and Oba) uses a static permittivity of 7.6 to 9.2 by axis. Of two sites it is on the one that is lowest at a charge of −2, by 0.06 eV in PBEsol. Its other charges were started only there, and on another site its levels may differ.", "Aligned by the mean electrostatic potential, HSE06's valence-band top lies 0.51 eV below r²SCAN's, and its conduction-band bottom 0.25 eV above r²SCAN's, whose gap is 3.59 eV with the supercell's settings. Unless it is said below, a deep level stays put while those edges move, so its depth changes by that edge's shift.", "The formation energies and levels are from single points in our DFT code with r²SCAN, at the same k-point, on the structures that VASP relaxed: the perfect cell's and the defect's at charges of +4, +3, +2, +1, 0, −1 and −2, and also as the trapped hole distorts it. The elements' energies are our DFT code's too, as the chemical potentials are. The structures, the spins, the orbitals that decide which states count and the relaxation that follows a capture are VASP's. So are r²SCAN's own gap and band edges above.", "The level (+4/+2) takes more than one electron at once (negative U), and there the charge +3 lies 0.43 eV higher. The level (+2/0) takes more than one electron at once (negative U), and there the charge +1 lies 0.74 eV higher.", "At a charge of −2, it has 2 Si at 1.86 Å and 2 In at 2.06 to 2.20 Å, where O had 2 Si at 1.78 Å and 1 In at 2.10 Å, and lies 0.3 Å off the site, and one In atom has moved 0.9 Å towards the defect's site. At a charge of −1, with one unpaired electron and 68% of the atoms' spin on one C, it has 2 Si at 1.85 Å and 1 In at 2.07 Å, where O had 2 Si at 1.78 Å and 1 In at 2.10 Å. At a charge of 0, it has 2 Si at 1.87 Å and 1 In at 2.11 Å, where O had 2 Si at 1.78 Å and 1 In at 2.10 Å. At a charge of +2, it has 1 O at 1.28 Å and 2 Si at 1.85 Å, where O had 2 Si at 1.78 Å and 1 In at 2.10 Å (of which 1 In is now 4.58 Å away), and lies 1.9 Å off the site, and one O atom has moved 0.9 Å away from the defect's site. At a charge of +4, it has 1 O at 1.14 Å, where O had 2 Si at 1.78 Å and 1 In at 2.10 Å (of which 1 In is now 3.13 Å away and 2 Si are now 3.38 to 3.45 Å away), and lies 1.9 Å off the site, and one O atom has moved 2.2 Å off its site.", "These energies put the crystal 74 meV per atom above its competing phases of other formulas, so it is taken as level with them, which narrows the chemical potentials' range or fixes them.", "O₂ is taken as no richer than at 1000 K and 1 bar, and all else is at 0 K. With the Fermi level near enough to the valence-band top its energy is below zero, so it would form until it had pushed the Fermi level back. No growth is in equilibrium with so unstable a crystal. Its own atoms' chemical potentials are on average 0.07 eV higher than those that are used, and one element's may be many times that, which would shift the formation energies, but not the levels.", "The size correction reaches 3.1 eV, so the energy at a charge of +4 and +3 is less sure. Only the nearest neighbours are listed, so longer bonds may be left out. HSE06 often makes so wide a gap too narrow, by a few tenths of an eV or, in the widest, by over 2 eV, so levels may lie further from one edge or both than is given, and one just inside the true gap may be missed. The edges' error also passes into the formation energies of charged states, and of those with a shallow or localised carrier.", "With two or more holes, this defect may have a lower structure than the search found, since the atoms around it can then bond or move in more ways than were tried. So the values that this is likeliest to change aren't given, and the others are for the structures that were found.", "The remaining notes are on the crystal's structure and ground state.", "The crystal's relaxation began in space group P-1 with 10 atoms in the primitive cell, and ended within 0.03 Å of the higher symmetry of space group P-31m."]}, "run_times": {"this_property": ["Our DFT code, r²SCAN single point, 11 runs: from 4 s (10 atoms, 75 k-points) to 2.1 min (80 atoms, 1 k-point, spin-polarised, charged cell) on 4 vCPUs, summing to 12 min.", "Our DFT code, HSE06 single point with band energies (10 atoms, 45 k-points, bands at 5 k-points): 41 s on 16 vCPUs (AMD EPYC).", "Our DFT code, r²SCAN single point with band energies, 2 runs (10 atoms, 144 k-points): 10 s (bands at 18 k-points) and 11 s (bands at 4 k-points) on 4 vCPUs (Intel Xeon).", "Our DFT code, r²SCAN DFPT Γ-point phonons, permittivity and Born charges with their ground state (10 atoms, 75 k-points, further k-points of its own for the field's response): 18 s on 16 vCPUs (AMD EPYC).", "pydefect, finite-size charge corrections, 45 runs: 2 to 6 s each on 4 vCPUs (AMD EPYC), summing to 2.2 min.", "Its runs, timed or not, include those on the perfect crystal, and any on an element, but not those behind its hull of competing phases."]}}